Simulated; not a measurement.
{"formula": "Sc6Ir5Ge", "space_group": "Immm", "property": "optical response and colour of a metal", "method": {"name": "r²SCAN", "program": "dft", "known_error": "In our tests on 21 metals, its reflectance near 633 nm missed the measured one by 4 percentage points in the median, but by 19 to 28 in copper, TiN and AuAl₂, and in an earlier test by 38 in VN."}, "notes": ["The spectrum is that of independent particles, without local fields or spin–orbit coupling. The free electrons' damping isn't calculated, but taken as 0.1 eV. The transitions between bands are smeared by 0.1 eV, and their lifetimes, which would smooth peaks and dips, are left out.", "A reflectance is a flat surface's at normal incidence, and the colour is that of its mirror reflection in daylight. They and ε are means over polarisations. The film is free-standing and has that mean ε, and the sunlight is AM1.5G. The sphere is far smaller than the wavelength, and a value for a range is a mean over photon energy. The dip is the lowest clear local minimum from 390 to 750 nm, and its place is only rough.", "The lowest plasmon is taken as the first energy at which ε₁ rises through zero with an ε₂ under 2, or under 5 if that zero is sharp. The strongest peak of energy loss can lie far higher. Over 8 eV ε₁ often grazes zero, so the plasmon can be many eV wide, and another zero could have counted. Its energy hasn't been tested against measurement."], "values": {"unscreened_plasma_energy_of_free_electrons_eV": 3.61, "least_unscreened_plasma_energy_over_polarisations_eV": 3.4, "polarisation_of_plasmon_and_onset": "none, as they are those of the mean ε", "lowest_plasmon_eV": 13.25, "interband_onset_eV": null, "reflectance_percent": {"450 nm": 31, "550 nm": 46, "633 nm": 61, "650 nm": 63}, "permittivity_at_633_nm": {"ε1": -7.1, "ε2": 11}, "dip_in_reflectance": {"wavelength_nm": 440, "reflectance_percent": 31}, "interband_ε2": {"0.5 eV": 124, "0.75 eV": 99, "1 eV": 60, "1.25 eV": 32, "1.5 eV": 19, "2 eV": 11, "3 eV": 7.9, "5 eV": 16}, "plasmonic_quality_−ε1/ε2_at_633_nm": 0.63, "colour_CIELAB": {"L*": 75, "a*": 8, "b*": 19, "C*": 20}, "sunlight_absorbed_by_an_opaque_piece_percent": 38, "daylight_through_a_10_nm_film_percent": 43, "width_of_hyperbolic_range_eV": 0.0, "absorption_of_a_small_sphere_in_water_um2_per_um3": {"400 to 700 nm": 22, "700 to 1350 nm": 4.0}, "mean_interband_ε2_from_800_to_2500_nm": 64}, "structure": {"cell": {"a": 4.587, "b": 6.417, "c": 13.802}, "sites": [["Sc", "4g", 0, 0.2453, 0], ["Sc", "8l", 0, 0.252, 0.3314], ["Ir", "2b", 0, 0.5, 0.5], ["Ir", "4i", 0, 0, 0.1663], ["Ir", "4j", 0.5, 0, 0.3324], ["Ge", "2c", 0.5, 0.5, 0]], "relaxed_in": "r²SCAN", "starting_structure": "a calculated one from the Alexandria database"}, "ground_state": {"method": "r²SCAN", "program": "dft", "energy_above_hull_meV_per_atom": 66, "magnetic_order": "none"}, "notes_on_the_results": {"notes": ["The free electrons' plasma energy is 3.61 eV (3.4 along a, 3.7 along b and 3.7 along c). The mean ε₁ first rises through zero at 0.33 eV, but with an ε₂ of 143 that is too damped to count as a plasmon. The lowest zero that is sharp, or has little loss, is the plasmon at 13.25 eV.", "Up to 8 eV, the mean ε₂ of the transitions between bands has local peaks of 125 at 0.5 eV and 21 at 4.5 eV. It is already over 1 at 0.3 eV, the lowest energy that is looked at, so no onset is given. A clear window, in which it stays under 1 just above the plasmon, is looked for only where the plasmon lies under 5 eV.", "At 633 nm, depending on the polarisation, it reflects 63% along a, 61% along b and 59% along c, a contrast of 4 points.", "Between 0.5 and 5 eV, a small sphere of it in water absorbs with its most prominent peak at 2.28 eV, where its cross-section for each volume is 29 μm² per μm³ and ε is −1.0 + 7.2i for the polarisation that absorbs most. The sphere's plasmon needs ε₁ near −3.5 and a small ε₂.", "From 0.3 eV, the lowest energy that is looked at, to 0.79 eV, ε₁ is negative for one polarisation and positive for another, and that is the widest of several such stretches. But to count as hyperbolic it has to be larger in size than ε₂ in both, and no such range is 0.05 eV wide. Within that stretch it comes nearest at 0.37 eV, where ε is 54 + 155i along a, −30 + 82i along b and 6.0 + 180i along c."]}, "run_times": {"this_property": ["r²SCAN single point with independent-particle optics (12 atoms, 320 k-points, 160-point k-mesh for the optics, 199 bands, k·p interpolation between the k-points): 4.3 min on 4 vCPUs (Intel Xeon)."]}}